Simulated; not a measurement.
{"formula": "La3Te4", "space_group": "I-43d", "property": "the band gap in the modified Becke–Johnson potential, a semilocal stand-in for a hybrid", "method": {"name": "the mBJ potential, starting from the crystal as relaxed in r²SCAN+rVV10", "program": "VASP 6.6.1", "run_in": "mBJ", "in_general": "Tran and Blaha's potential (2009) is made for gaps. It is self-consistent on the ground state's structure and magnetic order, without spin–orbit coupling. In our tests against measured gaps, it erred by 0.2 eV without bias for 29 common s–p semiconductors, where r²SCAN was 0.55 too low. mBJ averaged 0.7 too low for wide-gap insulators, 0.4 for empty d shells and 1.3 for copper(I). Open d shells can be far off. VASP gives the potential and its levels, and our own scripts find the band edges.", "caveats": ["The authors of mBJ fitted its two parameters to the measured band gaps of 23 solids, and this crystal may have been among them."]}, "structure": {"cell": {"a": 9.658}, "sites": [["La", "12a", 0.375, 0, 0.25], ["Te", "16c", 0.0755, 0.0755, 0.0755]], "relaxed_in": "r²SCAN+rVV10", "starting_structure": "a measured one from the Crystallography Open Database"}, "values": {"band_gap_in_mBJ_in_eV": 0, "excess_of_the_least_direct_gap_over_the_band_gap_in_mBJ_in_eV": null}, "notes_on_the_results": {"notes": ["Band gap in mBJ, by VASP, on the structure that r²SCAN+rVV10 gave: none, as the valence and conduction bands overlap, by at least 0.63 eV.", "The potential's strength c, which follows from the cell's mean of |∇ρ|/ρ, is 1.17. Becke and Johnson's own potential has c = 1.", "Band gap in r²SCAN+rVV10 itself, by our DFT code in the ground state: none, so it is a metal."]}, "run_times": {"this_calculation": ["VASP, mBJ ground state and band-edge search (14 atoms, 4×4×4 k-mesh): 12 min on 16 vCPUs (AMD EPYC)."]}}